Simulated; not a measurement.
{"formula": "Y2CoRuZn", "space_group": "Imm2", "property": "magnetic moments under pressure", "method": {"name": "r²SCAN, from cells of slightly less and more volume with the shape and atoms relaxed, at 0 K", "program": "dft", "known_error": "In our tests of r²SCAN on three strongly magnetic metals, the net moment's fall with pressure was within 12% of the measured one in two of them, but three times too small in YFe₂, and in 29 crystals whose d ln m/d ln V was 1 or more, another meta-GGA found no magnetic order in half, and typically differed by a factor of two in the rest."}, "notes": ["The remaining notes are on the crystal's structure and ground state.", "r²SCAN puts the magnetic metals Cr, Fe and Co too low in energy beside many of their compounds, so one that has been made can seem unstable, most of all where that element is among its competing phases.", "r²SCAN can give a metal moments that are too large, or that the real one lacks, and can choose the wrong order."], "caution": "The crystal's structure or ground state is in some doubt; see the notes after the results.", "values": {"log_moment_slope_with_log_volume": 1.77, "hydrostatic_bulk_modulus_GPa": 94.7}, "structure": {"cell": {"a": 4.326, "b": 8.532, "c": 5.238}, "sites": [["Y", "4d", 0, 0.3033, 0], ["Co", "2a", 0, 0, 0.2501], ["Ru", "2a", 0, 0, 0.7217], ["Zn", "2b", 0, 0.5, 0.4997]], "relaxed_in": "r²SCAN", "starting_structure": "a calculated one from the Open Quantum Materials Database"}, "ground_state": {"method": "r²SCAN", "program": "dft", "energy_above_hull_meV_per_atom": 42, "magnetic_order": "antiferromagnetic", "kind_of_order_is_decided_in_this_method": false}, "notes_on_the_results": {"notes": ["With 2% less and more volume (steps of 0.02 in ln V), and the shape and atoms relaxed, in the same magnetic order, the pressure changes by +1.97 and −1.82 GPa, which is a bulk modulus of 94.7 GPa. Each 1% of volume changes a by 0.33%, b by 0.48% and c by 0.18%.", "The integral of the spin density's size, which is 0.52 μB per atom, changes by −3.64% when squeezed and by +3.43% when stretched, so d ln m/d ln V is 1.77.", "The remaining notes are on the crystal's structure and ground state.", "The magnetic order is undecided, since the lowest states are too close to rank with confidence.", "A non-collinear magnetic order, of which none was calculated, is likely to be lower."]}, "run_times": {"this_property": ["r²SCAN relaxation in a fixed cell, 8 runs (10 atoms, 448 k-points, spin-polarised): from 29 s to 44 s (both of those: 3 steps) on 16 vCPUs (AMD EPYC), summing to 4.8 min."]}}